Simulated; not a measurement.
{"material": "amorphous Fe₆₀Co₂₇Ta₇B₆", "nominal_atomic_percent": {"B": 6.0, "Co": 27.0, "Fe": 60.0, "Ta": 7.0}, "how_its_cells_were_made": "The learned potential PET-OMat-S 1.0 cooled 4 melts of about 100 atoms (starting temperature 2600 to 2900 K) at 72 to 80 K/ps, with its pressure corrected to DFT's, to 45% of their starting temperature, and then to 300 K in a few ps. VASP, in r²SCAN at one k-point, with collinear spin from a ferromagnetic start, then relaxed each glass's atoms and volume at 0 K. So fast a quench leaves more disorder than a real glass has, and the composition may really crystallise or unmix.", "cell": "Number 4 of 4. One cell's values scatter about the glass's.", "atoms_in_the_cell": {"B": 6, "Co": 27, "Fe": 60, "Ta": 7}, "structure": {"method": "A learned potential's quench, relaxed in r²SCAN by VASP.", "cubic_cell_side_angstrom": 10.541, "positions_angstrom": {"B": [[3.69, 4.33, 9.63], [8.88, 4.36, 2.35], [3.57, 10.33, 0.5], [2.92, 7.34, 8.62], [9.32, 9.21, 0.62], [9.01, 2.8, 4.86]], "Co": [[9.28, 9.3, 5.64], [3.64, 6.71, 4.24], [2.1, 4.38, 0.46], [8.73, 2.68, 1.07], [9.73, 7.56, 9.58], [1.78, 10.33, 1.38], [5.32, 0.05, 1.47], [7.4, 9.18, 0.08], [7.32, 2.24, 5.72], [6.43, 8.4, 2.15], [1.45, 6.64, 10.06], [1.4, 5.9, 4.15], [2.39, 0.97, 7.19], [6.15, 0.75, 3.71], [0.46, 8.04, 1.12], [7.2, 4.64, 5.14], [5.16, 3.05, 5.27], [0.26, 9.78, 9.91], [7.08, 6.05, 7.0], [9.92, 3.18, 9.33], [3.35, 9.26, 7.81], [3.75, 6.38, 10.33], [4.88, 5.51, 6.35], [2.12, 0.49, 9.55], [5.18, 2.85, 9.76], [7.2, 7.6, 8.89], [7.23, 8.25, 6.58]], "Fe": [[3.41, 1.93, 0.87], [9.86, 2.38, 3.03], [2.49, 8.78, 10.02], [7.33, 0.04, 6.2], [7.44, 3.06, 3.32], [0.72, 3.32, 4.83], [10.16, 6.44, 2.76], [0.62, 5.58, 6.27], [9.31, 7.01, 7.31], [3.0, 4.24, 3.13], [8.59, 0.69, 4.15], [3.3, 0.16, 3.14], [5.57, 5.1, 9.11], [8.27, 1.6, 7.98], [8.65, 6.88, 5.03], [4.95, 8.34, 6.06], [5.98, 1.55, 7.73], [9.87, 1.28, 6.15], [6.1, 6.79, 0.27], [4.87, 6.52, 2.27], [6.68, 0.76, 9.99], [6.02, 9.66, 8.09], [6.54, 3.78, 7.4], [8.14, 5.47, 9.13], [4.93, 7.22, 8.18], [2.72, 9.3, 5.31], [7.55, 3.16, 9.6], [3.6, 8.46, 1.59], [10.16, 0.26, 1.84], [2.2, 2.79, 9.29], [4.33, 0.62, 9.21], [2.73, 2.03, 5.06], [5.45, 4.58, 3.47], [7.09, 4.65, 0.99], [7.57, 6.07, 2.89], [9.06, 0.82, 10.24], [0.64, 2.1, 0.52], [0.77, 9.82, 6.91], [1.78, 2.05, 2.7], [7.05, 9.09, 4.32], [0.97, 7.68, 7.96], [4.66, 8.88, 3.7], [2.86, 4.58, 5.56], [0.22, 5.25, 8.56], [1.7, 8.46, 3.14], [7.72, 0.36, 1.88], [8.44, 7.16, 0.91], [9.46, 4.74, 4.26], [0.63, 4.22, 2.4], [4.46, 2.29, 3.15], [1.25, 3.2, 7.14], [2.65, 5.34, 8.11], [5.02, 8.91, 10.16], [4.48, 4.37, 1.07], [0.2, 1.26, 8.4], [2.77, 7.1, 6.43], [2.14, 6.31, 1.86], [6.14, 2.37, 1.38], [0.51, 7.88, 5.19], [6.07, 6.83, 4.61]], "Ta": [[9.19, 8.75, 3.02], [0.75, 0.13, 4.28], [8.93, 9.66, 8.2], [4.69, 0.49, 5.76], [9.94, 5.13, 0.42], [9.1, 4.01, 6.92], [3.96, 3.1, 7.48]]}}, "density": {"method": "The volume that VASP's r²SCAN gave after the learned potential's quench.", "known_error": "Against 31 measured amorphous metals it was 3% high on average, and its root-mean-square error in a change was 9%.", "g_per_cm3": 8.89}}